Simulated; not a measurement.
{"formula": "Yb2Ti(BO3)2", "space_group": "C2/m", "property": "refractive index and optical absorption", "method": {"name": "r²SCAN+U by independent particles, moved to HSE06's gap, without excitons, local fields, phonons or spin–orbit coupling", "program": "dft", "known_error": "In our test on PbTe, whose gap spin–orbit coupling nearly closes, this method falsely made it a solar cell of 28% efficiency."}, "notes": ["Spin–orbit coupling, which is left out, may change the gap and this spectrum.", "HSE06 can hold up moments and open a false gap in a compound that is really a metal, as many with one d electron or a mixed valence are.", "The onsets share the error of HSE06's gap. In our tests on seven magnetic oxides of Ti or V, HSE06's gap was 0.9 to 2.2 eV wider than the measured one.", "The remaining notes are on the crystal's structure and ground state.", "r²SCAN binds trivalent Yb too weakly, by about 0.6 eV for each Yb atom beyond its usual error, and divalent YbCl₂ by 0.4, in our tests against measurement.", "r²SCAN puts ytterbium's filled 4f states too high, so the real gap may be much wider than r²SCAN's.", "With spin–orbit coupling a gap in r²SCAN+U is usually too narrow, so it needn't be nearer the real one than the gap without.", "r²SCAN+U can choose the wrong magnetic order, or give one to a crystal that really has none."], "caution": "Some of these results are doubtful; see the notes after them.", "structure": {"cell": {"a": 8.769, "b": 5.054, "c": 6.178, "beta": 119.15}, "sites": [["Yb", "4i", 0.2059, 0, 0.6861], ["Ti", "2a", 0, 0, 0], ["B", "4i", 0.4523, 0, 0.2476], ["O", "4i", 0.274, 0, 0.1363], ["O", "8j", 0.0462, 0.2653, 0.3083]], "relaxed_in": "r²SCAN+U (U = 1.4 eV on Ti)", "starting_structure": "a calculated one from the Open Quantum Materials Database"}, "values": {"refractive_index_at_long_wavelengths": 2.21, "electronic_permittivity": 4.87, "refractive_index_at_589_nm": 2.78, "refractive_index_at_589_nm_by_polarisation": {"at 25° from c": 2.65, "at 11° from b": 2.67, "at 52° from a": 3.01}, "birefringence_at_long_wavelengths": 0.195, "birefringence_at_589_nm": 0.355, "abbe_number": null, "onset_of_direct_absorption_at_1_per_μm_eV": 2.01, "onset_above_band_gap_eV": 0.16, "onset_of_direct_absorption_at_10_per_μm_eV": 2.25, "direct_absorption_at_589_nm_per_μm": 4.1, "efficiency_of_an_ideal_solar_cell_0.5_μm_thick_by_direct_absorption_percent": 21.0}, "ground_state": {"method": "r²SCAN+U", "program": "dft", "energy_above_hull_meV_per_atom": 135, "magnetic_order": "antiferromagnetic"}, "notes_on_the_results": {"notes": ["Spin–orbit coupling takes much of r²SCAN+U's gap, so this spectrum, which lacks it, may be far from the real one.", "Every transition is moved up by 1.67 eV, which makes the least direct gap 1.91 eV, as in HSE06. The band gap in HSE06 is 1.85 eV, and without phonons nothing is absorbed between the two.", "The transition across r²SCAN+U's least direct gap is forbidden or nearly so: its Kane energy 2|p|²/m is under 0.01 eV. No transition at that point up to 3.0 eV higher has a mean Kane energy of 1 eV.", "The polarisations' onsets lie close together: their spread, from where one reaches 1 per μm to where all do, is 0.04 eV.", "Up to 9 eV, the mean ε₂, smoothed by 0.1 eV, has peaks of 4.7 at 2.7 eV and 1.4 at 5.4 eV.", "Light of 589 nm lies above the direct gap, so the index there is the real part of a complex one, which we haven't tested and which can change fast with the wavelength. The mean index rises by 0.1884 from 656 to 486 nm, for an Abbe number of 9.5, which doesn't count, since the crystal absorbs at or near those wavelengths.", "Sunlight (AM1.5G) offers 18.4 mA/cm² above the band gap of 1.85 eV, of which a film 500 nm thick on a mirror, with no reflection at its front, absorbs 14.8 by direct transitions. With only the radiative loss of a perfect absorber with that gap, a film's efficiency would be 21.0%. That is as uncertain as the absorption near the edge.", "The shift exceeds the gap that it corrects, so the strength of the absorption near the edge is uncertain. Where that absorption is strong, the index is uncertain too, even at long wavelengths. In a magnet one shift for all transitions is crude, and those within an ion's own shell, which colour many such crystals, are missing. r²SCAN+U misplaces the f levels of Yb, so the transitions from or to them are unreliable.", "The remaining notes are on the crystal's structure and ground state.", "The crystal's relaxation began in space group P-1 with 11 atoms in the primitive cell, and ended within 0.03 Å of the higher symmetry of space group C2/m."]}, "run_times": {"this_property": ["HSE06 single point with band energies (22 atoms, 36 k-points, bands at 6 k-points, spin-polarised): 8.1 min on 16 vCPUs (AMD EPYC).", "r²SCAN+U single point with independent-particle optics, 2 runs (22 atoms, 400 k-points, spin-polarised): 8.4 min (1 k-point for the optics, 55 empty bands) and 55 min (87 empty bands, k·p interpolation between the k-points) on 16 vCPUs (Intel Xeon).", "Together these used 19 vCPU-hours."]}}